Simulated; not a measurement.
{"formula": "CrV3O9", "space_group": "C2/c", "property": "infrared spectrum", "method": {"name": "r²SCAN+U (U = 1 eV on Cr and 1 eV on V), from the harmonic vibrations at Γ and the Born charges, with those charges from Berry phases, and with the electronic permittivity in HSE06", "program": "dft", "known_error": "In our tests of r²SCAN on 200 measured infrared and Raman lines of 41 crystals, half of the frequencies were within 1.6% and nine in ten within 7%, soft ones worst, but no intensity was compared with a measurement; none of those tests was on a magnet."}, "notes": ["In our tests HSE06's electronic permittivity was 5% below the measured one in MnO, and 7 to 25% below PBEsol+U's in four oxides.", "By symmetry, the optical modes are 16Ag + 17Bg, seen in Raman spectra alone; and 21Au + 21Bu, seen in infrared spectra alone.", "Only a few kinds of bond are examined in naming a mode's motion, so it may also stretch others.", "The lines are at their harmonic, transverse frequencies. Stability away from Γ wasn't calculated. Intensities are areas, averaged over directions and for a mole of the formula as it's written. A relative one has the largest as 100, and is null where symmetry forbids the line. Brackets give the direction of the field that is absorbed. Only the main shares of the kinetic energy are given.", "The remaining notes are on the crystal's structure and ground state.", "In our tests on oxides, the gap in r²SCAN with a U missed measured ones by 0.5 eV on average, and was about as often too wide as too narrow.", "r²SCAN+U can choose the wrong magnetic order, or give one to a crystal that really has none."], "caution": "Some of these results are doubtful; see the notes after them.", "values": {"infrared_active_lines": 42, "strongest_line_cm-1": 814, "its_intensity_km_per_mol": 4054, "total_intensity_km_per_mol": 20599, "highest_polar_longitudinal_frequency_cm-1": 1057, "lines": [{"frequency_cm-1": 42, "symmetry": "Bu (⊥ b)", "relative_intensity": 0, "raman_active": false, "kinetic_energy": "O 80%"}, {"frequency_cm-1": 79, "symmetry": "Bg", "relative_intensity": null, "raman_active": true, "kinetic_energy": "O 59%, V 41%"}, {"frequency_cm-1": 90, "symmetry": "Au (∥ b)", "relative_intensity": 0, "raman_active": false, "kinetic_energy": "O 69%, V 21%"}, {"frequency_cm-1": 96, "symmetry": "Au (∥ b)", "relative_intensity": 0, "raman_active": false, "kinetic_energy": "O 92%"}, {"frequency_cm-1": 100, "symmetry": "Bu (⊥ b)", "relative_intensity": 0, "raman_active": false, "kinetic_energy": "O 73%, V 23%"}, {"frequency_cm-1": 118, "symmetry": "Bg", "relative_intensity": null, "raman_active": true, "kinetic_energy": "O 95%"}, {"frequency_cm-1": 118, "symmetry": "Au (∥ b)", "relative_intensity": 0, "raman_active": false, "kinetic_energy": "V 54%, O 43%"}, {"frequency_cm-1": 135, "symmetry": "Bu (⊥ b)", "relative_intensity": 0, "raman_active": false, "kinetic_energy": "O 58%, V 38%"}, {"frequency_cm-1": 142, "symmetry": "Ag", "relative_intensity": null, "raman_active": true, "kinetic_energy": "O 62%, V 38%"}, {"frequency_cm-1": 160, "symmetry": "Bu (⊥ b)", "relative_intensity": 0, "raman_active": false, "kinetic_energy": "O 71%, V 17%"}, {"frequency_cm-1": 160, "symmetry": "Bg", "relative_intensity": null, "raman_active": true, "kinetic_energy": "O 72%, V 28%"}, {"frequency_cm-1": 162, "symmetry": "Ag", "relative_intensity": null, "raman_active": true, "kinetic_energy": "O 83%, V 17%"}, {"frequency_cm-1": 170, "symmetry": "Bg", "relative_intensity": null, "raman_active": true, "kinetic_energy": "O 67%, V 33%"}, {"frequency_cm-1": 173, "symmetry": "Bu (⊥ b)", "relative_intensity": 0, "raman_active": false, "kinetic_energy": "O 88%"}, {"frequency_cm-1": 187, "symmetry": "Au (∥ b)", "relative_intensity": 0, "raman_active": false, "kinetic_energy": "O 49%, V 28%, Cr 23%"}, {"frequency_cm-1": 194, "symmetry": "Bg", "relative_intensity": null, "raman_active": true, "kinetic_energy": "O 67%, V 33%"}, {"frequency_cm-1": 194, "symmetry": "Ag", "relative_intensity": null, "raman_active": true, "kinetic_energy": "O 73%, V 27%"}, {"frequency_cm-1": 195, "symmetry": "Bu (⊥ b)", "relative_intensity": 0, "raman_active": false, "kinetic_energy": "O 47%, Cr 28%, V 25%"}, {"frequency_cm-1": 215, "symmetry": "Au (∥ b)", "relative_intensity": 0, "raman_active": false, "kinetic_energy": "O 60%, Cr 31%"}, {"frequency_cm-1": 223, "symmetry": "Ag", "relative_intensity": null, "raman_active": true, "kinetic_energy": "O 73%, V 27%"}, {"frequency_cm-1": 227, "symmetry": "Au (∥ b)", "relative_intensity": 0, "raman_active": false, "kinetic_energy": "O 70%, V 16%"}, {"frequency_cm-1": 243, "symmetry": "Bu (⊥ b)", "relative_intensity": 0, "raman_active": false, "kinetic_energy": "O 71%, Cr 23%"}, {"frequency_cm-1": 255, "symmetry": "Bg", "relative_intensity": null, "raman_active": true, "kinetic_energy": "O 89%"}, {"frequency_cm-1": 261, "symmetry": "Bu (⊥ b)", "relative_intensity": 0, "raman_active": false, "kinetic_energy": "O 60%, V 23%, Cr 17%"}, {"frequency_cm-1": 263, "symmetry": "Au (∥ b)", "relative_intensity": 0, "raman_active": false, "kinetic_energy": "O 80%"}, {"frequency_cm-1": 266, "symmetry": "Ag", "relative_intensity": null, "raman_active": true, "kinetic_energy": "O 74%, V 26%"}, {"frequency_cm-1": 270, "symmetry": "Au (∥ b)", "relative_intensity": 0, "raman_active": false, "kinetic_energy": "O 55%, Cr 39%"}, {"frequency_cm-1": 275, "symmetry": "Ag", "relative_intensity": null, "raman_active": true, "kinetic_energy": "O 83%, V 17%"}, {"frequency_cm-1": 283, "symmetry": "Bg", "relative_intensity": null, "raman_active": true, "kinetic_energy": "O 61%, V 39%"}, {"frequency_cm-1": 283, "symmetry": "Au (∥ b)", "relative_intensity": 7, "raman_active": false, "kinetic_energy": "O 66%, Cr 28%"}, {"frequency_cm-1": 292, "symmetry": "Bg", "relative_intensity": null, "raman_active": true, "kinetic_energy": "O 85%"}, {"frequency_cm-1": 293, "symmetry": "Bu (⊥ b)", "relative_intensity": 6, "raman_active": false, "kinetic_energy": "O 57%, Cr 33%"}, {"frequency_cm-1": 299, "symmetry": "Ag", "relative_intensity": null, "raman_active": true, "kinetic_energy": "O 93%"}, {"frequency_cm-1": 315, "symmetry": "Bg", "relative_intensity": null, "raman_active": true, "kinetic_energy": "O 81%, V 19%"}, {"frequency_cm-1": 316, "symmetry": "Au (∥ b)", "relative_intensity": 0, "raman_active": false, "kinetic_energy": "O 83%"}, {"frequency_cm-1": 316, "symmetry": "Bu (⊥ b)", "relative_intensity": 8, "raman_active": false, "kinetic_energy": "O 75%, Cr 18%"}, {"frequency_cm-1": 327, "symmetry": "Bu (⊥ b)", "relative_intensity": 5, "raman_active": false, "kinetic_energy": "O 70%, Cr 20%"}, {"frequency_cm-1": 333, "symmetry": "Au (∥ b)", "relative_intensity": 4, "raman_active": false, "kinetic_energy": "O 88%"}, {"frequency_cm-1": 341, "symmetry": "Ag", "relative_intensity": null, "raman_active": true, "kinetic_energy": "O 97%"}, {"frequency_cm-1": 344, "symmetry": "Bu (⊥ b)", "relative_intensity": 5, "raman_active": false, "kinetic_energy": "O 72%, V 19%"}, {"frequency_cm-1": 359, "symmetry": "Au (∥ b)", "relative_intensity": 3, "raman_active": false, "kinetic_energy": "O 84%"}, {"frequency_cm-1": 361, "symmetry": "Bg", "relative_intensity": null, "raman_active": true, "kinetic_energy": "O 73%, V 27%"}, {"frequency_cm-1": 375, "symmetry": "Bu (⊥ b)", "relative_intensity": 3, "raman_active": false, "kinetic_energy": "O 59%, Cr 30%"}, {"frequency_cm-1": 380, "symmetry": "Ag", "relative_intensity": null, "raman_active": true, "kinetic_energy": "O 85%, V 15%"}, {"frequency_cm-1": 382, "symmetry": "Au (∥ b)", "relative_intensity": 3, "raman_active": false, "kinetic_energy": "O 57%, Cr 31%"}, {"frequency_cm-1": 392, "symmetry": "Ag", "relative_intensity": null, "raman_active": true, "kinetic_energy": "O 81%, V 19%"}, {"frequency_cm-1": 400, "symmetry": "Au (∥ b)", "relative_intensity": 4, "raman_active": false, "kinetic_energy": "O 58%, Cr 38%"}, {"frequency_cm-1": 411, "symmetry": "Bu (⊥ b)", "relative_intensity": 13, "raman_active": false, "kinetic_energy": "O 52%, Cr 36%"}, {"frequency_cm-1": 419, "symmetry": "Bg", "relative_intensity": null, "raman_active": true, "kinetic_energy": "O 79%, V 21%"}, {"frequency_cm-1": 432, "symmetry": "Bu (⊥ b)", "relative_intensity": 7, "raman_active": false, "kinetic_energy": "O 69%, Cr 25%"}, {"frequency_cm-1": 437, "symmetry": "Au (∥ b)", "relative_intensity": 0, "raman_active": false, "kinetic_energy": "O 66%, Cr 26%"}, {"frequency_cm-1": 477, "symmetry": "Ag", "relative_intensity": null, "raman_active": true, "kinetic_energy": "V 51%, O 49%"}, {"frequency_cm-1": 486, "symmetry": "Bg", "relative_intensity": null, "raman_active": true, "kinetic_energy": "V 61%, O 39%"}, {"frequency_cm-1": 499, "symmetry": "Au (∥ b)", "relative_intensity": 10, "raman_active": false, "kinetic_energy": "V 50%, O 42%"}, {"frequency_cm-1": 519, "symmetry": "Ag", "relative_intensity": null, "raman_active": true, "kinetic_energy": "V 75%, O 25%"}, {"frequency_cm-1": 547, "symmetry": "Bu (⊥ b)", "relative_intensity": 4, "raman_active": false, "kinetic_energy": "V 65%, O 34%"}, {"frequency_cm-1": 569, "symmetry": "Bg", "relative_intensity": null, "raman_active": true, "kinetic_energy": "V 73%, O 27%"}, {"frequency_cm-1": 680, "symmetry": "Bu (⊥ b)", "relative_intensity": 65, "raman_active": false, "kinetic_energy": "O 82%, V 18%", "motion": "stretches V–O"}, {"frequency_cm-1": 762, "symmetry": "Au (∥ b)", "relative_intensity": 96, "raman_active": false, "kinetic_energy": "O 74%, V 24%", "motion": "stretches V–O"}, {"frequency_cm-1": 762, "symmetry": "Bg", "relative_intensity": null, "raman_active": true, "kinetic_energy": "O 77%, V 23%", "motion": "stretches V–O"}, {"frequency_cm-1": 814, "symmetry": "Bu (⊥ b)", "relative_intensity": 100, "raman_active": false, "kinetic_energy": "O 72%, V 28%", "motion": "stretches V–O"}, {"frequency_cm-1": 820, "symmetry": "Ag", "relative_intensity": null, "raman_active": true, "kinetic_energy": "O 73%, V 27%", "motion": "stretches V–O"}, {"frequency_cm-1": 826, "symmetry": "Au (∥ b)", "relative_intensity": 23, "raman_active": false, "kinetic_energy": "O 72%, V 28%", "motion": "stretches V–O"}, {"frequency_cm-1": 866, "symmetry": "Bu (⊥ b)", "relative_intensity": 77, "raman_active": false, "kinetic_energy": "O 67%, V 33%", "motion": "stretches V–O"}, {"frequency_cm-1": 876, "symmetry": "Au (∥ b)", "relative_intensity": 27, "raman_active": false, "kinetic_energy": "O 66%, V 34%", "motion": "stretches V–O"}, {"frequency_cm-1": 881, "symmetry": "Bu (⊥ b)", "relative_intensity": 25, "raman_active": false, "kinetic_energy": "O 66%, V 34%", "motion": "stretches V–O"}, {"frequency_cm-1": 887, "symmetry": "Ag", "relative_intensity": null, "raman_active": true, "kinetic_energy": "O 69%, V 31%", "motion": "stretches V–O"}, {"frequency_cm-1": 888, "symmetry": "Bg", "relative_intensity": null, "raman_active": true, "kinetic_energy": "O 70%, V 30%", "motion": "stretches V–O"}, {"frequency_cm-1": 963, "symmetry": "Bg", "relative_intensity": null, "raman_active": true, "kinetic_energy": "O 86%", "motion": "stretches V–O"}, {"frequency_cm-1": 971, "symmetry": "Au (∥ b)", "relative_intensity": 2, "raman_active": false, "kinetic_energy": "O 91%", "motion": "stretches V–O"}, {"frequency_cm-1": 973, "symmetry": "Ag", "relative_intensity": null, "raman_active": true, "kinetic_energy": "O 94%", "motion": "stretches V–O"}, {"frequency_cm-1": 983, "symmetry": "Bu (⊥ b)", "relative_intensity": 6, "raman_active": false, "kinetic_energy": "O 95%", "motion": "stretches V–O"}, {"frequency_cm-1": 985, "symmetry": "Ag", "relative_intensity": null, "raman_active": true, "kinetic_energy": "O 85%, V 15%", "motion": "stretches V–O"}, {"frequency_cm-1": 991, "symmetry": "Au (∥ b)", "relative_intensity": 0, "raman_active": false, "kinetic_energy": "O 95%", "motion": "stretches V–O"}, {"frequency_cm-1": 1018, "symmetry": "Bg", "relative_intensity": null, "raman_active": true, "kinetic_energy": "O 74%, V 26%", "motion": "stretches V–O"}]}, "structure": {"cell": {"a": 13.934, "b": 6.939, "c": 9.947, "beta": 125.88}, "sites": [["Cr", "4c", 0.25, 0.25, 0], ["V", "4e", 0, 0.4809, 0.25], ["V", "8f", 0.1233, 0.1024, 0.1819], ["O", "4a", 0, 0, 0], ["O", "8f", 0.0745, 0.3309, 0.1967], ["O", "8f", 0.1003, 0.3832, 0.9093], ["O", "8f", 0.1645, 0.0346, 0.8443], ["O", "8f", 0.2339, 0.1266, 0.1638]], "relaxed_in": "r²SCAN+U (U = 1 eV on Cr and 1 eV on V)", "starting_structure": "a calculated one from the Alexandria database"}, "ground_state": {"method": "r²SCAN+U", "program": "dft", "energy_above_hull_meV_per_atom": 16, "magnetic_order": "antiferromagnetic"}, "notes_on_the_results": {"notes": ["The second strongest line, at 762 cm⁻¹, is 96% as strong as the strongest, so a small error could make them change places.", "The Born charges, as means over directions and each element's atoms, are 4.60 for Cr, 4.92 for V and −2.15 for O. A line's dipole needn't follow from the mean Born charges, since their principal values run from −6.34 to −0.47 for O."]}, "run_times": {"this_property": ["r²SCAN+U finite-difference Γ-point phonons with their ground state (26 atoms, 45 k-points, spin-polarised): 26 min on 16 vCPUs (AMD EPYC).", "r²SCAN+U single point with Berry-phase polarisation, 40 runs (26 atoms, 5×5×5 k-mesh, spin-polarised): 30 s to 1.9 min each on 16 vCPUs (AMD EPYC), summing to 50 min.", "HSE06 single point (26 atoms, 16 k-points, spin-polarised): 58 s on 16 vCPUs (AMD EPYC).", "HSE06 DFPT permittivity and Born charges with their ground state (26 atoms, 16 k-points, further k-points of its own for the field's response, spin-polarised): 7.3 min on 32 vCPUs (AMD EPYC).", "Together these used 24 vCPU-hours."]}}